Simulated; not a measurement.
{"conductor": "Cu3Al (space group Pmmn)", "space_group": "Pmmn (59)", "shape": "a free-standing wire along [001]", "atoms_in_the_bare_cut's_repeat": "Al4Cu12", "nominal_diameter_nm_at_r²SCAN's_lattice": 0.74, "series": ["The wires of Cu3Al (space group Pmmn) along [001]", "Conductors' bare wires of about 0.8 nm in diameter"], "about": "The ballistic conductance counts the channels that are open along the current, with the atoms at rest. It's the most that this perfect periodic structure could pass, with ideal contacts, and isn't a resistivity: a real line conducts far less once it's longer than a mean free path, and roughness can scatter its surface's states most.", "method": "Plane-wave PAW DFT in VASP, in r²SCAN, PBEsol and RPBE, at 450 eV, with the datasets Al and Cu, about 11 Å of vacuum and no dipole correction. The structure is r²SCAN's, and in PBEsol and RPBE it's scaled evenly to that method's own bulk volume, without being relaxed again. The self-consistent run, which gives the work function, has a Gaussian smearing of 0.06 eV, and k-points that span 60 Å or more. In its fixed potential we took the bands and their slopes at 41 k-points in r²SCAN, on a mesh that is 3 times as fine near the Fermi level. Our own script then continued each level linearly across its cell of that mesh, found the chemical potential at 300 K, and averaged the number of open channels over the electrons' energies. The bulk's values are calculated likewise, along the same direction. The nominal diameter and cross-section are those of a cylinder that holds the conductor's atoms at the bulk's mean volume for an atom. The excess energy is at 0 K, over as much of the bulk crystal as its atoms make. 1 fΩ m² is 10⁻¹⁵ Ω m², and one quantum is 77.5 µS.", "structure_found_by": "Of the round cuts of about this diameter through the crystal, we took the one that breaks the fewest bonds for its girth and keeps near the formula, by a count of bonds and not by DFT. It keeps r²SCAN's bulk lattice along its axis, in the shortest repeat. PBEsol relaxed all its atoms, both as cut and from a shaken start with no symmetry. The shaken one ended no lower, to within 6 meV, so r²SCAN then relaxed the other. Longer repeats and other packings weren't searched, so it needn't be the lowest form, and a real wire might reconstruct or break up. r²SCAN's relaxation has 0.1 eV of smearing, and k-points that span 80 Å or more. With those it also tried a start with parallel moments and one with mixed signs. No moment of 0.1 μB stayed that lowers the cell by 3 meV, so the final runs start with no spin. r²SCAN was also searched again with its final run's settings, from parallel and mixed moments, and the lowest settled state is taken if it's over 3 meV lower, in that method alone and with no further relaxation.", "tests": "Our sums gave free electrons' exact conductance within 1% in one, two and three dimensions, but they can miscount at a node or a small gap, usually upwards, unless the mesh there is very fine. Several metals' bulk conductances are within about 1% of those that a second code, our DFT code, gave by another method, and CoSi's and CuAl2's within 3%. A finer mesh moved most tested bulks' by at most about 1%. In six wires, of Cu, Ru, Mo, NiAl, CoSi and NbAs, a cutoff of 600 eV, 5 Å more vacuum or denser k-points in the self-consistent run moved r²SCAN's conductance by at most 1.3%, its excess energy by 0.2% and its work function by 0.09 eV (2%). Two other settings matter more. ", "lab_check": "The conductance hasn't been checked against measurements. The work functions missed our check, on 24 clean faces of ten elements, in films of 1.5 nm or more, against Derry, Kern and Worth's recommended values (as arXiv:1902.07811 quotes them). On average r²SCAN's were 0.28 eV (5.9%) off, PBEsol's 0.20 eV (4.2%) and RPBE's 0.41 eV (8.7%), mostly too low, where our mark was 5%. Their changes between faces were 38 to 43% off, against a mark of 35%, though about 89% had the right sign.", "results": {"r²SCAN": {"ballistic_conductance_along": {"[001]": {"in_quanta_of_2e2_over_h": 4.98, "per_area_of_the_cross_section_per_fOhm_m2": 0.897, "the_bulk's_per_fOhm_m2": 0.944, "over_the_bulk's": 0.951, "quanta_with_the_chemical_potential_shifted_by_eV": {"-0.2": 4.32, "-0.1": 4.91, "+0.1": 5.8, "+0.2": 6.27}, "conductivity_over_the_bulk's_if_all_states_had_one_lifetime": 0.758}}, "density_of_states_at_the_chemical_potential_per_eV_and_atom_of_the_conductor": 0.372, "the_bulk's_density_of_states": 0.305, "work_function_eV": 4.51, "excess_energy_eV_per_atom": 0.782, "excess_energy_per_nominal_surface_J_m2": 1.93}, "PBEsol": {"lengths_scaled_by": 0.998, "ballistic_conductance_along": {"[001]": {"in_quanta_of_2e2_over_h": 4.93, "per_area_of_the_cross_section_per_fOhm_m2": 0.891, "the_bulk's_per_fOhm_m2": 0.957, "over_the_bulk's": 0.931, "quanta_with_the_chemical_potential_shifted_by_eV": {"-0.2": 4.68, "-0.1": 4.93, "+0.1": 6.16, "+0.2": 6.34}, "conductivity_over_the_bulk's_if_all_states_had_one_lifetime": 0.76}}, "density_of_states_at_the_chemical_potential_per_eV_and_atom_of_the_conductor": 0.37, "the_bulk's_density_of_states": 0.322, "work_function_eV": 4.55, "excess_energy_eV_per_atom": 0.799, "excess_energy_per_nominal_surface_J_m2": 1.98}, "RPBE": {"lengths_scaled_by": 1.0232, "ballistic_conductance_along": {"[001]": {"in_quanta_of_2e2_over_h": 4.65, "per_area_of_the_cross_section_per_fOhm_m2": 0.801, "the_bulk's_per_fOhm_m2": 0.936, "over_the_bulk's": 0.855, "quanta_with_the_chemical_potential_shifted_by_eV": {"-0.2": 4.39, "-0.1": 5.2, "+0.1": 6.56, "+0.2": 6.24}, "conductivity_over_the_bulk's_if_all_states_had_one_lifetime": 0.675}}, "density_of_states_at_the_chemical_potential_per_eV_and_atom_of_the_conductor": 0.401, "the_bulk's_density_of_states": 0.336, "work_function_eV": 4.32, "excess_energy_eV_per_atom": 0.607, "excess_energy_per_nominal_surface_J_m2": 1.43}}, "agreement_on_the_conductance_per_area": {"[001]": {"range_across_methods_as_percent_of_their_mean": 11, "it_is": "below the bulk's in every method"}}, "inside_the_wire": {"about": "In r²SCAN. The shares of the conductance along [001] weigh each state by its projections on the atoms' spheres, which favour d orbitals.", "a_bond_joins_atoms_of_the_ideal_cut_within_A": 3.08, "percent_of_the_bulk's_bonds_lost": 33, "mean_change_in_a_bond's_length_percent": -1.5, "widest_distance_across_between_nuclei_A": 6.4, "percent_of_atoms_that_lost_a_bond": 88, "percent_of_the_conductance_on_those": 88}, "structure_in_r²SCAN": {"repeat_A": [[4.4724, 0.0, 0.0]], "currents'_directions": {"[001]": [1.0, 0.0, 0.0]}, "atoms_A": [["Cu", 0.677, 4.55, 7.71], ["Cu", 2.924, 4.55, 8.754], ["Al", 2.963, 4.55, 6.259], ["Cu", 0.786, 4.55, 10.275], ["Cu", 3.716, 6.713, 7.651], ["Cu", 3.716, 2.387, 7.65], ["Al", 1.498, 6.671, 8.956], ["Al", 1.498, 2.429, 8.956], ["Cu", 1.5, 6.564, 6.402], ["Cu", 1.5, 2.536, 6.402], ["Cu", 3.764, 6.533, 10.07], ["Cu", 3.764, 2.567, 10.069], ["Cu", 0.718, 4.55, 5.151], ["Al", 2.98, 4.55, 11.292], ["Cu", 3.767, 6.566, 5.248], ["Cu", 3.767, 2.533, 5.248]]}, "run_times": ["r²SCAN relaxation of a bulk crystal, in VASP, 2 runs (8 atoms): 101 to 342 s each on 16 vCPUs (AMD EPYC, Intel Xeon).", "r²SCAN bands of a bulk crystal, in VASP (8 atoms): 1,508 s on 32 vCPUs (AMD EPYC).", "PBEsol relaxation of a bulk crystal, in VASP, 2 runs (8 atoms): 50 to 283 s each on 16 vCPUs (AMD EPYC).", "PBEsol bands of a bulk crystal, in VASP (8 atoms): 558 s on 32 vCPUs (AMD EPYC).", "RPBE relaxation of a bulk crystal, in VASP, 2 runs (8 atoms): 68 to 241 s each on 16 vCPUs (AMD EPYC).", "RPBE bands of a bulk crystal, in VASP (8 atoms): 674 s on 32 vCPUs (AMD EPYC).", "PBEsol relaxation of a wire, in VASP, 2 runs (16 atoms): 134 to 144 s each on 32 vCPUs (AMD EPYC).", "r²SCAN relaxation of a wire, in VASP (16 atoms): 435 s on 32 vCPUs (Intel Xeon).", "r²SCAN single point of a wire, in VASP, 4 runs (16 atoms): 303 to 441 s each on 32 vCPUs (AMD EPYC).", "r²SCAN bands of a wire, in VASP (16 atoms): 555 s on 32 vCPUs (AMD EPYC).", "r²SCAN single point of a bulk crystal, in VASP (8 atoms): 570 s on 16 vCPUs (AMD EPYC).", "PBEsol bands of a wire, in VASP (16 atoms): 252 s on 32 vCPUs (Intel Xeon).", "PBEsol single point of a bulk crystal, in VASP (8 atoms): 202 s on 16 vCPUs (AMD EPYC).", "RPBE bands of a wire, in VASP (16 atoms): 377 s on 32 vCPUs (AMD EPYC).", "RPBE single point of a bulk crystal, in VASP (8 atoms): 217 s on 16 vCPUs (AMD EPYC)."]}